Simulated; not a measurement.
{"title": "The residual resistivity of Mo3Si (A15) with Mo on sites of Si, 6.2 for each 100 of all its sites, which is 25% of its Si sites", "composition, at.%": {"Si": 18.8, "Mo": 81.2}, "the perfect crystal": "Mo3Si (A15), Pm-3n (223)", "series": ["The residual resistivity of Mo3Si (A15) with Mo on sites of Si", "The residual resistivity of Mo3Si (A15) with defects, about 6 for each 100 of all the crystal's sites", "The residual resistivity of silicides with the other element on sites of Si, about 6 for each 100 of all the crystal's sites"], "method": "The Kubo–Greenwood formula, summed by our own script on the levels and velocities of plane-wave PAW DFT in VASP 6.6.1, in r²SCAN, PBEsol and LDA, all on structures that PBEsol relaxed at 400 eV on 2×2×2 k-points. Each method has one self-consistent run on each cell, on 8 other inequivalent k-points, at 400 eV, with a Gaussian smearing of 0.1 eV and the PBE PAW datasets Si and Mo. The runs have no spin, and no moments were tried. A periodic cell conducts perfectly by itself, so each one's conductivity, as a mean over directions, was summed with an added scattering rate η of 0.1 to 0.5 eV (a Lorentzian's half width), and fitted to 1/(ρ + aη) + cη. The result is the cells' mean ρ, and the extrapolation is our own. The atoms are at rest, so it leaves out phonons, as well as grain boundaries, surfaces, spin–orbit coupling and localisation beyond the cell.", "structures found by": "Three supercells of different shapes each had 48 Si and 144 Mo sites. In each, 12 random Si atoms were replaced by Mo. Each cell was shaken and relaxed on the learned potential PET-MAD, and PBEsol then relaxed its atoms and its cell. The disorder is frozen in, and wasn't annealed. We didn't calculate whether the crystal would hold so much, or would hold it in this form, so a real film may instead have other defects, clusters or a second phase.", "our tests": "We compared about 680 of our results with about 3 defects for each 100 sites, in PBEsol, with the dilute limit by another method and program, which they needn't match exactly. In hosts with ample carriers, about 530 defects with no spin gave a median of 0.99 times that limit, with four fifths between 0.78 and 1.22 times, and all between 0.3 and 2.5. Another 70 weak scatterers, whose limit is under 5 µΩ·cm, gave 0.8 to 2.3 times, and 34 that were run with spin 0.2 to 1.9. In semimetals and other hosts with few carriers, 46 gave 0.1 to 3.3 times. That leaves out the cases that we call unresolved and ten whose guests lay in another place, and no larger amount was compared. The functionals share these errors, so their spread is no bound on them.", "lab check": "This method narrowly passed its lab check on crystals. r²SCAN (or PBEsol, for three with moments) was off by a factor of 1.32 on average, where our limit for passing is 1.35, against the measured residual resistivities of 21 crystals with 2 to 26% of vacancies or solutes. It gave 0.6 to 1.3 times the measured value, but 3.5 times for one nitride whose perfect crystal is unstable. It put in the right order all ten pairs that differ only in amount, and whose measured values differ by over 20%. None had interstitials or exchanged atoms, and none was of NiAl, TiN, Ru, Mo, Rh or Ir.", "results": {"r²SCAN": {"the residual resistivity, in µΩ·cm": 71.4, "the same from each cell alone, µΩ·cm": [75.4, 72.4, 66.5], "the same from η of 0.2 to 0.6 eV, µΩ·cm": 72.6, "the same for the perfect crystal, which should give zero, µΩ·cm": 2.9, "states at the Fermi level, per eV and atom": 0.56, "the perfect crystal's states there": 0.41}, "PBEsol": {"the residual resistivity, in µΩ·cm": 71.9, "the same from each cell alone, µΩ·cm": [75.3, 73.0, 67.4], "the same from η of 0.2 to 0.6 eV, µΩ·cm": 72.6, "the same for the perfect crystal, which should give zero, µΩ·cm": 3.2, "states at the Fermi level, per eV and atom": 0.6, "the perfect crystal's states there": 0.43}, "LDA": {"the residual resistivity, in µΩ·cm": 71.1, "the same from each cell alone, µΩ·cm": [74.5, 72.5, 66.5], "the same from η of 0.2 to 0.6 eV, µΩ·cm": 71.8, "the same for the perfect crystal, which should give zero, µΩ·cm": 3.2, "states at the Fermi level, per eV and atom": 0.6, "the perfect crystal's states there": 0.43}}, "the methods' range, as % of their mean": 1, "the resistivity over the number of defects for each 100 of all the sites, µΩ·cm": {"r²SCAN": 11, "PBEsol": 12, "LDA": 11}, "the relaxed cells, in PBEsol": {"density, g/cm³": 9.48, "the perfect crystal's density, g/cm³": 9.2, "swelling over the perfect crystal with as many sites, % by volume (unsure by 0.5 points or more)": 2.3, "the largest principal strain of any cell against the perfect crystal, at equal volumes, % (unsure by up to 2 points)": 0.1, "rms move of the atoms from their sites, Å": 0.03, "shortest and typical distance from an atom of the first element to the nearest of the second, Å": {"Si–Si": [4.19, 4.21], "Si–Mo": [2.68, 2.7], "Mo–Mo": [2.4, 2.43]}}, "the first cell": {"vectors, Å": [[0.001, -9.774, -9.773], [0.003, -9.777, 9.776], [-14.644, 0.002, -0.001]], "atoms, Å": [["Si", -7.32, -12.22, 2.45], ["Si", -9.76, -14.67, -0.01], ["Si", -7.31, -7.33, -2.44], ["Si", -9.76, -9.79, -4.89], ["Si", -7.33, -7.32, 2.45], ["Si", -9.75, -9.77, 0.0], ["Si", -7.32, -7.33, 7.33], ["Si", -7.32, -12.21, 7.34], ["Si", -7.35, -12.21, -7.33], ["Si", -9.77, -4.88, 0.02], ["Si", -7.33, -12.22, -2.45], ["Si", -9.77, -4.89, 4.88], ["Si", -9.77, -0.01, 0.0], ["Si", -2.43, -12.22, 2.47], ["Si", -4.88, -14.67, 0.01], ["Si", -2.45, -7.31, -2.44], ["Si", -4.89, -9.76, -4.9], ["Si", -2.42, -7.35, 2.45], ["Si", -2.44, -7.35, 7.33], ["Si", -4.87, -9.78, 4.89], ["Si", -2.43, -12.21, 7.32], ["Si", -4.87, -14.64, 4.89], ["Si", -4.89, -9.76, 9.76], ["Si", -12.21, -12.23, 2.46], ["Si", -14.64, -14.68, 0.01], ["Si", 0.0, -9.77, -4.91], ["Si", -12.2, -7.32, 2.46], ["Si", -12.21, -17.11, -2.44], ["Si", -0.01, -9.78, 4.9], ["Si", -12.21, -12.2, 7.34], ["Si", 0.0, -14.64, 4.89], ["Si", -12.2, -2.44, 2.43], ["Si", -14.63, -4.87, 0.0], ["Si", -14.62, -4.9, 4.88], ["Si", -12.21, -17.12, 2.42], ["Si", -14.64, -9.78, 9.76], ["Mo", -9.78, -12.22, 1.24], ["Mo", -9.77, -12.21, 3.66], ["Mo", -7.34, -11.02, 0.01], ["Mo", -7.32, -13.45, 0.02], ["Mo", -6.1, -14.64, 2.46], ["Mo", -8.55, -14.64, 2.42], ["Mo", -9.72, -7.37, -3.66], ["Mo", -9.73, -7.32, -1.21], ["Mo", -7.29, -6.11, -4.87], ["Mo", -7.33, -8.56, -4.87], ["Mo", -6.11, -9.78, -2.47], ["Mo", -8.54, -9.79, -2.42], ["Mo", -9.77, -7.32, 1.24], ["Mo", -9.77, -7.31, 3.66], ["Mo", -7.34, -6.12, 0.01], ["Mo", -7.33, -8.53, 0.0], ["Mo", -6.12, -9.78, 2.49], ["Mo", -8.52, -9.77, 2.41], ["Mo", -9.75, -9.76, 4.88], ["Mo", -9.77, -7.32, 6.12], ["Mo", -9.75, -17.11, -1.22], ["Mo", -7.36, -6.12, 4.89], ["Mo", -7.29, -8.54, 4.9], ["Mo", -6.11, -9.78, 7.32], ["Mo", -8.53, -9.77, 7.36], ["Mo", -9.75, -4.91, -4.88], ["Mo", -9.76, -12.21, 6.12], ["Mo", -9.76, -2.43, -1.24], ["Mo", -7.29, -11.01, 4.89], ["Mo", -7.3, -13.42, 4.88], ["Mo", -6.12, -4.87, -2.47], ["Mo", -8.53, -4.88, -2.4], ["Mo", -9.78, -2.44, 1.21], ["Mo", -9.78, -12.22, -6.11], ["Mo", -7.32, -1.22, 0.0], ["Mo", -7.36, -3.65, 0.0], ["Mo", -6.11, -4.88, 2.45], ["Mo", -8.54, -4.88, 2.44], ["Mo", -9.74, -12.22, -3.67], ["Mo", -9.72, -12.24, -1.21], ["Mo", -7.34, -10.99, -4.9], ["Mo", -7.37, -13.43, -4.89], ["Mo", -6.11, -14.66, -2.42], ["Mo", -8.54, -14.66, -2.44], ["Mo", -7.35, -17.1, 2.45], ["Mo", -9.8, -17.12, 1.21], ["Mo", -9.81, -7.37, -6.11], ["Mo", -7.33, -15.89, -0.03], ["Mo", -7.32, -18.34, -0.03], ["Mo", -6.1, -9.78, -7.34], ["Mo", -8.56, -9.81, -7.35], ["Mo", -4.88, -12.24, 1.24], ["Mo", -4.87, -12.2, 3.67], ["Mo", -2.44, -11.0, 0.05], ["Mo", -2.43, -13.45, 0.06], ["Mo", -1.2, -14.65, 2.46], ["Mo", -3.67, -14.65, 2.46], ["Mo", -4.88, -7.32, -3.66], ["Mo", -4.88, -7.31, -1.22], ["Mo", -2.44, -6.09, -4.87], ["Mo", -2.45, -8.57, -4.87], ["Mo", -1.21, -9.74, -2.46], ["Mo", -3.66, -9.74, -2.45], ["Mo", -4.9, -9.79, 0.01], ["Mo", -4.88, -7.33, 1.24], ["Mo", -4.88, -7.37, 3.65], ["Mo", -2.4, -6.12, 0.01], ["Mo", -2.45, -8.55, 0.01], ["Mo", -1.22, -9.77, 2.48], ["Mo", -3.64, -9.77, 2.48], ["Mo", -4.88, -7.36, 6.12], ["Mo", -4.88, -17.11, -1.22], ["Mo", -2.4, -6.11, 4.9], ["Mo", -2.43, -8.55, 4.9], ["Mo", -1.22, -9.78, 7.32], ["Mo", -3.66, -9.77, 7.32], ["Mo", -4.86, -12.21, 6.12], ["Mo", -4.88, -2.41, -1.24], ["Mo", -2.44, -11.0, 4.9], ["Mo", -2.43, -13.44, 4.88], ["Mo", -1.22, -4.87, -2.45], ["Mo", -3.65, -4.88, -2.48], ["Mo", -2.45, -2.46, 2.43], ["Mo", -4.88, -4.87, -0.01], ["Mo", -4.92, -2.43, 1.21], ["Mo", -4.92, -12.19, -6.11], ["Mo", -2.45, -1.21, -0.03], ["Mo", -2.4, -3.66, -0.04], ["Mo", -1.21, -4.92, 2.44], ["Mo", -3.65, -4.92, 2.44], ["Mo", -2.46, -12.21, -2.42], ["Mo", -4.88, -14.66, -4.88], ["Mo", -4.92, -12.18, -3.67], ["Mo", -4.92, -12.27, -1.22], ["Mo", -2.46, -10.99, -4.92], ["Mo", -2.4, -13.44, -4.88], ["Mo", -1.21, -14.7, -2.45], ["Mo", -3.66, -14.71, -2.41], ["Mo", -2.41, -17.09, 2.45], ["Mo", -4.89, -17.09, 1.21], ["Mo", -4.88, -7.32, -6.1], ["Mo", -2.44, -15.88, -0.03], ["Mo", -2.44, -18.34, -0.04], ["Mo", -1.2, -9.78, -7.36], ["Mo", -3.67, -9.74, -7.36], ["Mo", -14.63, -12.24, 1.23], ["Mo", -14.64, -12.21, 3.67], ["Mo", -12.15, -11.0, 0.03], ["Mo", -12.2, -13.46, 0.03], ["Mo", -10.98, -14.68, 2.41], ["Mo", -13.43, -14.67, 2.46], ["Mo", -12.2, -7.32, -2.45], ["Mo", -0.04, -7.32, -3.67], ["Mo", -0.01, -7.27, -1.22], ["Mo", -12.23, -6.1, -4.91], ["Mo", -12.19, -8.57, -4.91], ["Mo", -10.97, -9.78, -2.43], ["Mo", -13.43, -9.78, -2.49], ["Mo", -14.62, -9.77, -0.01], ["Mo", -14.61, -7.32, 1.23], ["Mo", -14.63, -7.34, 3.66], ["Mo", -12.2, -6.1, 0.03], ["Mo", -12.16, -8.55, 0.03], ["Mo", -11.0, -9.77, 2.43], ["Mo", -13.41, -9.78, 2.5], ["Mo", -14.64, -7.36, 6.11], ["Mo", -0.01, -17.12, -1.22], ["Mo", -12.2, -6.11, 4.89], ["Mo", -12.22, -8.54, 4.91], ["Mo", -10.99, -9.77, 7.36], ["Mo", -13.42, -9.78, 7.33], ["Mo", -0.02, -12.2, 6.11], ["Mo", -0.01, -2.42, -1.22], ["Mo", -12.22, -11.01, 4.91], ["Mo", -12.22, -13.44, 4.89], ["Mo", -10.98, -4.85, -2.41], ["Mo", -13.43, -4.83, -2.46], ["Mo", -14.6, -2.44, 1.21], ["Mo", -14.59, -12.22, -6.1], ["Mo", -12.21, -1.21, -0.01], ["Mo", -12.21, -3.66, 0.0], ["Mo", -10.98, -4.88, 2.44], ["Mo", -13.42, -4.88, 2.45], ["Mo", -12.2, -12.23, -2.44], ["Mo", -0.01, -12.21, -3.68], ["Mo", -14.64, -12.27, -1.22], ["Mo", -12.18, -10.98, -4.92], ["Mo", -12.19, -13.45, -4.91], ["Mo", -10.97, -14.69, -2.45], ["Mo", -13.44, -14.7, -2.46], ["Mo", -14.61, -17.11, 1.2], ["Mo", -14.6, -7.33, -6.09], ["Mo", -12.21, -15.88, -0.02], ["Mo", -12.21, -18.33, -0.02], ["Mo", -10.97, -9.77, -7.36], ["Mo", -13.44, -9.78, -7.35]]}, "run_times": ["relaxations with the learned potential PET-MAD, and not DFT, 4 runs (192 atoms): 18 to 28 s each on 4 vCPUs (Intel Xeon).", "PBEsol relaxation, in VASP, 4 runs (192 atoms): 660 to 1,714 s each on 32 vCPUs (AMD EPYC).", "r²SCAN single point with optical matrix elements, in VASP, 6 runs (192 atoms): 1,639 to 3,296 s each on 32 vCPUs (AMD EPYC, Intel Xeon).", "PBEsol single point with optical matrix elements, in VASP, 6 runs (192 atoms): 1,193 to 2,634 s each on 32 vCPUs (AMD EPYC, Intel Xeon).", "LDA single point with optical matrix elements, in VASP, 6 runs (192 atoms): 816 to 2,752 s each on 32 vCPUs (AMD EPYC, Intel Xeon)."]}